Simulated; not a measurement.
{"formula": "K3OI", "space_group": "Pm-3m", "property": "point defect", "of": {"defect": "O vacancy"}, "method": {"name": "HSE06 supercell at one k-point, with the atoms held where r²SCAN+rVV10 left them after a search in PBEsol, and corrected for its size", "program": "VASP 6.6.1, with our DFT code for the band gap and the permittivities, and pydefect 0.10.1 for the correction", "known_error": "Seven anion vacancies' levels were 0.5 eV from measured ones on average."}, "notes": ["Charges from +2 to 0 were calculated, in a supercell of 50 atoms whose images lie 11.7 Å apart. There, at one mean-value k-point, away from Γ, VASP relaxed five defect structures with PBEsol, and then, with r²SCAN+rVV10, the best at each charge that the defect held. A relaxation stops, often at its first step in the second functional, once it is predicted to gain under 4 meV more in the first or 8 meV in the second, and that gain is counted. One that runs out of steps may have up to 50 meV left. The size correction (after Kumagai and Oba) uses a static permittivity of 7.8.", "VASP then ran HSE06 on three of the defect's structures and on the perfect cell, with the atoms held. Those are the states that were stable in r²SCAN or might become so, and the hybrid hasn't tested any other charge. The valence-band top is the perfect cell's highest level, moved by r²SCAN's step from its k-point to the true top, and the gap of 2.4 eV is HSE06's by our DFT code. These values leave out spin–orbit coupling, which hardly changes the ground state's gap.", "The remaining notes are on the crystal's structure and ground state.", "The gap in r²SCAN+rVV10 is typically 20 to 30% too narrow, by our tests."], "caution": "Some of these results are doubtful; see the notes after them.", "structure": {"cell": {"a": 5.25}, "sites": [["K", "3c", 0, 0.5, 0.5], ["O", "1b", 0.5, 0.5, 0.5], ["I", "1a", 0, 0, 0]], "relaxed_in": "r²SCAN+rVV10", "starting_structure": "a measured one from the Crystallography Open Database"}, "values": {"host_band_gap_eV": 2.37, "stable_charges": [2, 1, 0], "further_charges_may_be_stable": true, "transition_levels": [{"charges": "+2/+1", "above_valence_band_eV": 0.56, "below_conduction_band_eV": 1.81}, {"charges": "+1/0", "above_valence_band_eV": 1.98, "below_conduction_band_eV": 0.39}]}, "ground_state": {"method": "r²SCAN+rVV10", "program": "our DFT code", "energy_above_hull_meV_per_atom": 0, "magnetic_order": "none"}, "notes_on_the_results": {"notes": ["As the Fermi level rises through the gap, the defect's charge goes from +2 to +1, then 0. (+2/+1) lies 0.56 eV above the valence-band top and 1.81 eV below the conduction-band bottom. (+1/0) lies 1.98 eV above the valence-band top and 0.39 eV below the conduction-band bottom. No negative state was found to be stable in the gap.", "Counting from the valence-band top, the study from r²SCAN+rVV10's energies, in the same gap, has (+2/+1) at 0.60 eV; (+1/0) at 2.10 eV.", "At a charge of +2, its 6 nearest K (at first 2.62 Å away) move about 0.2 Å outwards. At a charge of +1, with one unpaired electron and 82% of the atoms' spin on six K, its 6 nearest K (at first 2.62 Å away) move about 0.15 Å outwards. At a charge of 0, its 6 nearest K (at first 2.62 Å away) move about 0.15 Å outwards.", "No run was made at a negative charge, since the search stops where PBEsol shows no level of the defect's own for more electrons, so such a state isn't ruled out.", "The remaining notes are on the crystal's structure and ground state.", "Learned potentials relaxed some other structures of this formula and put them higher, and DFT didn't calculate them, so one may still be lower."]}, "run_times": {"this_property": ["Our DFT code, r²SCAN single point, 2 runs (5 atoms): 5 s (54 k-points) and 5 s (256 k-points) on 4 vCPUs (AMD EPYC).", "Our DFT code, r²SCAN single point with band energies, 2 runs (5 atoms, 54 k-points): 5 s (bands at 2 k-points) and 7 s (bands at 36 k-points) on 4 vCPUs (AMD EPYC).", "Our DFT code, HSE06 single point (5 atoms, 54 k-points): 9 s on 16 vCPUs (AMD EPYC).", "Our DFT code, r²SCAN single point with band energies (5 atoms, 128 k-points, bands at 4 k-points): 6 s on 4 vCPUs (AMD EPYC).", "Our DFT code, r²SCAN DFPT Γ-point phonons, permittivity and Born charges with their ground state (5 atoms, 5×5×5 k-mesh, further k-points of its own for the field's response): 32 s on 4 vCPUs (AMD EPYC).", "pydefect, finite-size charge corrections, 7 runs: 2 to 3 s each on 4 vCPUs (AMD EPYC), summing to 15 s.", "Its runs, timed or not, include those on the perfect crystal, and the semilocal search for the defect's structures."]}}